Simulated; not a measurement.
{"formula": "La2HfN2S2", "space_group": "I4/mmm", "property": "Seebeck coefficient against doping and temperature", "of": {"carriers": "electrons"}, "method": {"name": "Boltzmann equation at a constant relaxation time, on HSE06's bands with spin–orbit coupling, as our own script fitted them to its levels and r²SCAN's", "program": "The DFT code and BoltzTraP2 26.3.1", "known_error": "In our only tests with gaps over 1 eV in r²SCAN, on three oxides and TiCoSb, whose gaps reach 2.2 eV, it fell short of all 14 measured coefficients, typically by a third."}, "notes": ["BoltzTraP2 interpolated the bands from 125 k-points that symmetry leaves distinct, and misses further points near the edges by about 1 meV.", "Each mass is that of one parabolic band with as many electrons and the same conductivity or Seebeck coefficient.", "The values without an axis are for grains of all orientations side by side.", "While one sign of carrier conducts, the coefficient depends on how the relaxation time changes with energy, and not on its length. The second set of values has scattering in proportion to the density of states, which in doped crystals missed measurements by more, nearly always falling short, and sometimes had the wrong sign.", "The highest power factor is sought among the dopings of 10¹⁷ to 10²¹ per cm³ that give the coefficient the carriers' own sign, and leave the Fermi level within 0.5 eV of the gap.", "Doping only moves the Fermi level in the static crystal's bands, which is crude at 10²¹ per cm³. Phonon drag and polarons are left out, and whether the crystal can be so doped or so heated isn't calculated.", "The remaining notes are on the crystal's structure and ground state.", "The gap in r²SCAN is typically 20 to 30% too narrow, by our tests.", "With spin–orbit coupling a gap in r²SCAN is usually too narrow, so it needn't be nearer the real one than the gap without."], "structure": {"cell": {"a": 4.246, "c": 14.727}, "sites": [["La", "4e", 0, 0, 0.381], ["Hf", "2a", 0, 0, 0], ["N", "4c", 0, 0.5, 0], ["S", "4e", 0, 0, 0.1766]], "relaxed_in": "r²SCAN", "starting_structure": "a calculated one from the Alexandria database"}, "values": {"net_doping_per_cm3": [1e+18, 1e+19, 1e+20, 1e+21], "seebeck_coefficient_microvolt_per_K": {"300 K": [-440, -254, -108, -30], "600 K": [-552, -357, -174, -57], "900 K": [-610, -413, -223, -87]}, "seebeck_coefficient_with_scattering_by_density_of_states_microvolt_per_K": {"300 K": [-344, -164, -71, 28], "600 K": [-470, -279, -124, 21], "900 K": [-536, -340, -159, -3]}, "seebeck_coefficient_by_axis_microvolt_per_K": {"a": {"300 K": [-448, -262, -110, -21], "600 K": [-556, -360, -174, -48], "900 K": [-608, -411, -219, -78]}, "c": {"300 K": [-382, -194, -75, -76], "600 K": [-515, -323, -180, -110], "900 K": [-636, -441, -275, -140]}}, "conductivity_over_relaxation_time_1e18_per_ohm_m_s": {"300 K": [0.069, 0.69, 6.9, 51], "600 K": [0.069, 0.69, 6.8, 50], "900 K": [0.065, 0.65, 6.4, 47]}, "conductivity_over_relaxation_time_by_axis_1e18_per_ohm_m_s": {"a": {"300 K": [0.09, 0.91, 9.8, 65], "600 K": [0.094, 0.95, 9.6, 63], "900 K": [0.09, 0.9, 8.8, 60]}, "c": {"300 K": [0.027, 0.24, 1.3, 24], "600 K": [0.017, 0.16, 1.3, 22], "900 K": [0.016, 0.15, 1.5, 21]}}, "undoped_seebeck_coefficient_microvolt_per_K": {"900 K": -87}, "undoped_seebeck_coefficient_with_scattering_by_density_of_states_microvolt_per_K": {"900 K": -24}, "undoped_seebeck_coefficient_by_axis_microvolt_per_K": {"a": {"900 K": -49}, "c": {"900 K": -829}}, "undoped_conductivity_over_relaxation_time_1e18_per_ohm_m_s": {"900 K": 0.00028}, "undoped_conductivity_over_relaxation_time_by_axis_1e18_per_ohm_m_s": {"a": {"900 K": 0.00039}, "c": {"900 K": 4e-05}}, "undoped_carriers_of_each_sign_per_cm3": {"900 K": 2300000000000000.0}, "fermi_level_above_the_conduction_band_bottom_eV": {"300 K": [-0.05, 0.01, 0.11, 0.41], "600 K": [-0.18, -0.06, 0.09, 0.39], "900 K": [-0.33, -0.15, 0.05, 0.36]}, "conductivity_mass_in_electron_masses": {"300 K": [0.41, 0.41, 0.41, 0.55], "600 K": [0.41, 0.41, 0.41, 0.57], "900 K": [0.43, 0.43, 0.44, 0.6]}, "seebeck_mass_in_electron_masses": {"300 K": [0.66, 0.7, 0.85, 0.99], "600 K": [0.79, 0.8, 0.82, 0.97], "900 K": [0.83, 0.83, 0.84, 1.0]}, "highest_power_factor_over_relaxation_time_1e10_W_per_m_K2_s": {"300 K": 8.0, "600 K": 22, "900 K": 37}, "doping_at_that_power_factor_per_cm3": {"300 K": 9e+19, "600 K": 2e+20, "900 K": 3e+20}, "seebeck_coefficient_at_that_power_factor_microvolt_per_K": {"300 K": -112, "600 K": -141, "900 K": -140}, "gap_of_these_bands_eV": 1.62}, "ground_state": {"method": "r²SCAN", "program": "dft", "energy_above_hull_meV_per_atom": 12, "magnetic_order": "none"}, "notes_on_the_results": {"notes": ["The bands are r²SCAN's, corrected by a fit to HSE06's own levels at 42 k-points. Near the edges the fit misses a point that is left out of it by about 4 meV, on average.", "The bands have a gap of 1.62 eV, against a gap of 1.01 eV in r²SCAN with spin–orbit coupling. HSE06 places f bands only roughly, so these results would be unreliable if the narrow f bands of La lay near a band edge, which this calculation doesn't tell.", "Within 0.3 eV of their bottom, the conduction bands have minima at the zone-boundary point k = (0, 0, 1) (one valley), at Γ (one valley, 0.06 eV higher) and at the zone-boundary point k = (0, 0, 1) (one valley, 0.13 eV higher). Here k is in the reciprocal axes of the conventional cell. Valleys with a barrier of under 15 meV between them count as one.", "The undoped values hang on the gap, and the coefficient above all on the assumption that electrons and holes have the same relaxation time. At 900 K they hold only for a perfect crystal, since a real one's defects can outnumber so few carriers. At 300 and 600 K the gap is too wide for the sums to give them."]}, "run_times": {"this_property": ["r²SCAN+SOC single point with band energies, 3 runs (7 atoms, 64 k-points): from 10 s (bands at 51 k-points) to 14 s (bands at 44 k-points) on 16 vCPUs (Intel Xeon), summing to 38 s.", "r²SCAN+SOC single point with band energies, 3 runs (7 atoms, 64 k-points): from 18 s (bands at 6 k-points) to 22 s (bands at 15 k-points) on 4 vCPUs (Intel Xeon), summing to 60 s.", "Gaussian-process model of a hybrid's correction to the bands, 3 runs: 1 to 2 s each on 4 vCPUs (AMD EPYC), summing to 5 s.", "HSE06+SOC single point with band energies, 2 runs (7 atoms, 75 k-points, light settings): 76 s (bands at 12 k-points) and 1.9 min (bands at 18 k-points) on 16 vCPUs (Intel Xeon).", "BoltzTraP2, band interpolation and Boltzmann transport (7 atoms, 8 bands, 125 irreducible k-points): 4 s on 4 vCPUs (AMD EPYC).", "BoltzTraP2, band interpolation and search for valleys (7 atoms, 8 bands, 125 irreducible k-points): 3 s on 4 vCPUs (AMD EPYC).", "Together these used 66 vCPU-minutes."]}}